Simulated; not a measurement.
{"formula": "PdZn", "space_group": "P4/mmm", "property": "phonon-limited electrical resistivity", "method": {"name": "Harmonic phonons and their coupling to the electrons by linear response in r²SCAN, without spin–orbit coupling, and then the Boltzmann equation, whose result our own script scales to the converged plasma energy", "program": "dft", "known_error": "In our tests it gave 0.35 to 1.6 times the measured resistivities of 37 compounds, and typically 0.85 times."}, "notes": ["The mesh of phonons stands for a supercell 12 Å wide. The electrons' smearing of 0.4 eV, with which the phonons were calculated, can hide a weak charge-density wave. For the sums over the Fermi surface, the phonons and their coupling were interpolated onto a much denser mesh.", "The resistivity that is given without an axis is the inverse of the conductivity's mean over directions, the mean free path is a mean too, and the plasma energy a root mean square.", "In our tests on 20 superconductors, λ in r²SCAN was typically 1.5 times the value inferred from experiment."], "caution": "Some of these results are doubtful; see the notes after them.", "values": {"resistivity_300K_microohm_cm": 3.9, "resistivity_by_axis_300K_microohm_cm": {"a": 5.0, "c": 2.7}, "resistivity_rise_300K_percent_per_K": 0.35, "resistivity_77K_microohm_cm": 0.71, "resistivity_of_8nm_wire_along_best_of_three_axes_300K_microohm_cm": 12, "current_weighted_mean_free_path_300K_nm": 31, "drude_lifetime_300K_fs": 23, "electronic_thermal_conductivity_by_wiedemann_franz_300K_W_per_m_K": 190, "plasma_energy_eV": 7.4, "plasma_energy_by_axis_eV": {"a": 6.4, "c": 9.2}, "root_mean_square_fermi_speed_1e6_m_per_s": 1.2, "states_of_both_spins_at_fermi_level_per_eV_per_atom": 0.2, "electron_phonon_coupling_lambda": 0.18, "transport_electron_phonon_coupling": 0.2, "phonon_energy_below_which_half_of_the_transport_coupling_lies_meV": 13, "phonon_energy_below_which_half_of_the_resistivity_at_77K_lies_meV": 12}, "structure": {"cell": {"a": 2.885, "c": 3.346}, "sites": [["Pd", "1a", 0, 0, 0], ["Zn", "1d", 0.5, 0.5, 0.5]], "relaxed_in": "r²SCAN", "starting_structure": "a measured one from the Crystallography Open Database"}, "ground_state": {"method": "r²SCAN", "program": "dft", "energy_above_hull_meV_per_atom": 0, "magnetic_order": "none"}, "notes_on_the_results": {"notes": ["In μΩ cm, the resistivity is 1207 times the transport coupling, λ_tr, over the square of the plasma energy in eV, times 0.97 for how fully 300 K excites the phonons, and times 0.94 for the rest: the current favours the states that scatter least, and the bands change within kT of the Fermi level. The rise with temperature and the value at 77 K are by Ziman's formula, which at 77 K lay 10 to 80% above the full Boltzmann equation in our tests.", "The wire is a square one along c, the best of three directions at right angles, whose walls scatter every electron diffusely. Wires in other directions may differ: in our two tests on cubic metals, they gave up to 7% more in NiAl, and about twice as much in ReO₃.", "The mean free path isn't scaled to the converged plasma energy, and its convergence with the mesh for the Fermi surface wasn't checked. With an eighth of the points on the mesh for the Fermi surface, the resistivity comes out within 1%, and the wire's differs by 3%. The full mesh's density of states is within 3% of the converged one. The phonons' own mesh wasn't refined. At q = (0, 0, 0.5), q = (0.5, 0, 0), q = (0.5, 0, 0.5) and q = (0.5, 0.5, 0) in the reciprocal axes of the cell that is given, where a distortion would double the primitive cell, the phonons are merely interpolated, so an instability there could be missed.", "The remaining notes are on the crystal's structure and ground state.", "Learned potentials relaxed some other structures of this formula and put them higher, and DFT didn't calculate them, so one may still be lower."]}, "run_times": {"this_property": ["r²SCAN single point (2 atoms, 320 k-points): 5 s on 4 vCPUs (AMD EPYC).", "r²SCAN relaxation, 2 runs (2 atoms): 11 s (3,168 k-points, 2 steps) and 17 s (7,168 k-points, 5 steps) on 4 vCPUs (AMD EPYC).", "r²SCAN DFPT electron–phonon coupling with its ground state, Boltzmann resistivity and Eliashberg equations (2 atoms, 1,458 k-points, 54-point q-mesh, 27,648-point fine k- and q-mesh): 14 min on 16 vCPUs (AMD EPYC).", "Together these used 3.9 vCPU-hours."]}}